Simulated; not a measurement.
{"formula": "Sc6CuAu5", "space_group": "Cmmm", "property": "plasma frequency and Fermi velocity", "method": {"name": "r²SCAN", "program": "The DFT code and BoltzTraP2 26.3.1", "known_error": "In our tests on 28 metals, its plasma frequencies missed the measured ones by 13% in the median and were mostly too high, most of all in the magnets Fe and FeSn, at 1.7 and 2.6 times the measured."}, "notes": ["BoltzTraP2 interpolated the bands from 15802 irreducible k-points. The sums over the Fermi surface are at 300 K, without spin–orbit coupling. The plasma frequency is Drude's, unscreened. All electrons are taken to have one mean free path λ, which isn't calculated. Correlations that make electrons heavier are left out."], "structure": {"cell": {"a": 4.736, "b": 14.32, "c": 6.738}, "sites": [["Sc", "4k", 0, 0, 0.2506], ["Sc", "8n", 0, 0.335, 0.2454], ["Cu", "2b", 0.5, 0, 0], ["Au", "2c", 0.5, 0, 0.5], ["Au", "4i", 0, 0.155, 0], ["Au", "4j", 0, 0.1733, 0.5]], "relaxed_in": "r²SCAN", "starting_structure": "a calculated one from the Alexandria database"}, "values": {"plasma_frequency_eV": 4.43, "rms_fermi_velocity_1e5_m_per_s": 4.88, "resistivity_times_mean_free_path_1e-16_ohm_m2": 12.9, "lowest_plasma_frequency_eV": 4.12, "highest_plasma_frequency_eV": 4.83, "resistivity_times_mean_free_path_along_best_axis_1e-16_ohm_m2": 11.4, "resistivity_times_mean_free_path_along_worst_axis_1e-16_ohm_m2": 14.6}, "ground_state": {"method": "r²SCAN", "program": "dft", "energy_above_hull_meV_per_atom": 3, "magnetic_order": "none"}, "notes_on_the_results": {"notes": ["The plasma frequency is 4.83 eV along c, 4.32 along a and 4.12 along b, with a root mean square of 4.43. On their own k-mesh, these sums have 0.60 states per eV and atom at the Fermi level.", "The resistivity times λ is 11.4 × 10⁻¹⁶ Ω m² along c, 13.1 along a and 14.6 along b, with a harmonic mean of 12.9."]}, "run_times": {"this_property": ["r²SCAN single point with band energies, 41 runs (12 atoms, 192 k-points): from 12 s (bands at 70 k-points) to 49 s (bands at 878 k-points) on 16 vCPUs (AMD EPYC), summing to 22 min.", "BoltzTraP2, band interpolation and Boltzmann transport, 5 runs (12 atoms, 11 bands): from 5 s (70 irreducible k-points) to 47 s (2,620 irreducible k-points) on 4 vCPUs (AMD EPYC), summing to 75 s.", "BoltzTraP2, band interpolation and Boltzmann transport, 2 runs (12 atoms, 11 bands): 4.9 min (7,476 irreducible k-points) and 17 min (15,802 irreducible k-points) on 32 vCPUs.", "Together these used 17 vCPU-hours."]}}